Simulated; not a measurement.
{"formula": "BiVSe2", "space_group": "C2", "property": "relaxed structure and formation energy", "method": {"name": "r²SCAN", "program": "dft", "known_error": "On magnetic metals in our tests, it missed measured formation enthalpies by 0.08 eV per atom and volumes by 2% on average. Its competing phases and elements may have used one too. Put on one zero, their energies agreed within 0.13 meV per atom in nine of ten, but about one magnetic run in fifty ended in another state."}, "notes": ["The values with spin–orbit coupling rest on a further run, with no atom moved and the spins started along c. All the others leave it out.", "The hull is built from a list of measured and predicted phases of these elements, in the same method. Most of those were relaxed by a learned potential and then loosely by DFT, which in a few left the potential's cell as it was.", "In our tests the cohesive energies of 22 transition metals missed by 0.4 eV per atom on average, and a compound carries its elements' errors in proportion.", "Without spin–orbit coupling, which lowers free atoms of Tl, Pb, Bi and Po, the cohesive energy is too high.", "The states at the Fermi level are averaged over about 0.1 eV.", "A label such as Bi1 counts that element's sites, in the structure's order.", "The formation energy is relative to rhombohedral Bi, bcc V and trigonal Se.", "Our list of phases has no other structure of this formula, so none was compared.", "Without a U, r²SCAN can turn an insulating sulfide or selenide with moments into a metal, as r²SCAN did GaV₄S₈ in our tests, though most such metals had no gap in HSE06 either.", "r²SCAN can give a metal moments that are too large, or that the real one lacks, and can choose the wrong order."], "values": {"formation_energy_eV_per_atom": -0.657, "energy_above_hull_meV_per_atom": 73, "cohesive_energy_eV_per_atom": 3.66, "band_gap_eV": 0.0, "states_at_fermi_level_per_eV_per_atom": 0.17, "unenhanced_sommerfeld_coefficient_mJ_per_K2_per_mol_of_atoms": 0.39, "density_g_per_cm3": 7.03, "volume_Å3_per_atom": 24.67, "magnetic_order": "antiferromagnetic", "kind_of_order_is_decided_in_this_method": true, "net_moment_μB_per_formula_unit": 0.0, "formation_energy_with_spin_orbit_eV_per_atom": -0.651, "band_gap_with_spin_orbit_eV": 0.0, "states_at_fermi_level_with_spin_orbit_per_eV_per_atom": 0.22, "dimensions_of_bonding": 3, "is_polar": true, "nearest_neighbours_Å": {"V–Se": 2.44, "Bi–Se": 2.88}, "neighbours": {"Bi1": "2 Se at 3.00 Å (173° apart) and 2 Bi at 3.36 Å [2 more Se at 4.41 Å]", "Bi2": "2 Se at 2.88 Å (168° apart) and 2 Bi at 3.36 Å", "V": "6 Se at 2.44 to 2.63 Å and 2 V at 3.30 Å [VSe₆ octahedron, angles 83 to 97°]", "Se1": "3 V (1 at 2.44, 1 at 2.51 and 1 at 2.52 Å) and 1 Bi at 2.88 Å", "Se2": "3 V (1 at 2.56, 1 at 2.57 and 1 at 2.63 Å) and 1 Bi at 3.00 Å"}, "lowest_mixture_of_other_formulas": [{"formula": "V3Se4", "space_group": "C2/m", "share_of_atoms": 0.583, "formation_energy_eV_per_atom": -1.047, "structure_is_from": "the Materials Project"}, {"formula": "Bi2Se3", "space_group": "R-3m", "share_of_atoms": 0.278, "formation_energy_eV_per_atom": -0.431, "structure_is_from": "the Materials Project"}, {"formula": "Bi", "share_of_atoms": 0.139}], "energy_above_that_mixture_meV_per_atom": 73}, "structure": {"cell": {"a": 17.515, "b": 3.669, "c": 6.171, "beta": 95.57}, "sites": [["Bi", "2a", 0, 0, 0], ["Bi", "2b", 0, 0.3629, 0.5], ["V", "4c", 0.2484, 0.4485, 0.2777], ["Se", "4c", 0.1638, 0.4462, 0.5704], ["Se", "4c", 0.1719, 0.9519, 0.0622]], "relaxed_in": "r²SCAN", "before_relaxation": {"source": "a calculated one from the Alexandria database", "space_group": "C2", "cell": {"a": 17.648, "b": 3.678, "c": 6.165, "beta": 94.86}, "sites": [["Bi", "2a", 0, 0, 0], ["Bi", "2b", 0, 0.3787, 0.5], ["V", "4c", 0.2482, 0.4616, 0.2787], ["Se", "4c", 0.1637, 0.46, 0.5755], ["Se", "4c", 0.1729, 0.964, 0.065]]}}, "notes_on_the_results": {"notes": ["DFT reaches this structure both by itself and after a learned potential has taken the relaxation's first steps. No distortion of lower symmetry was looked for, except any that an order of spins or orbitals brings, so the crystal may be unstable against one.", "Through its 6 Se, V shares edges with 6 V. That count leaves out Bi.", "Its electrons could fill whole bands, but these overlap the next by at least 1.22 eV."]}, "run_times": {"relaxation_and_ground_state": ["The learned potential PET-OMat, first guess at the structure, which DFT may not use (8 atoms): 8 s on 4 vCPUs (Intel Xeon).", "r²SCAN single point, 3 runs (8 atoms): from 17 s (48 k-points, spin-polarised) to 24 s (60 k-points, spin-polarised) on 4 vCPUs (AMD EPYC), summing to 60 s.", "r²SCAN single point, 15 runs (spin-polarised): from 15 s (8 atoms, 288 k-points, light settings) to 75 s (32 atoms, 72 k-points, light settings) on 16 vCPUs (AMD EPYC), summing to 8.9 min.", "r²SCAN relaxation, 7 runs (spin-polarised): from 18 s (8 atoms, 100 k-points, 5 steps) to 1.7 min (16 atoms, 120 k-points, 8 steps) on 16 vCPUs (AMD EPYC), summing to 6.8 min.", "r²SCAN single point with band energies (16 atoms, 240 k-points, bands at 190 k-points, spin-polarised): 3.3 min on 16 vCPUs (AMD EPYC).", "r²SCAN single point with density of states (16 atoms, 70 k-points, 560-point k-mesh for the density of states, spin-polarised): 1.8 min on 16 vCPUs (AMD EPYC).", "r²SCAN+SOC single point with density of states (16 atoms, 70 k-points, 560-point k-mesh for the density of states): 22 min on 16 vCPUs (AMD EPYC).", "Together these used 11 vCPU-hours."]}}